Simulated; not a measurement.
{"formula": "CaZn2F6", "space_group": "C2/m", "property": "Seebeck coefficient against doping and temperature", "of": {"carriers": "electrons"}, "method": {"name": "Boltzmann equation at a constant relaxation time, on r²SCAN's bands with spin–orbit coupling", "program": "The DFT code and BoltzTraP2 26.3.1", "known_error": "In our only tests with gaps over 1 eV in r²SCAN, on three oxides and TiCoSb, whose gaps reach 2.2 eV, it fell short of all 14 measured coefficients, typically by a third."}, "notes": ["BoltzTraP2 interpolated the bands from 310 k-points that symmetry leaves distinct, and misses further points near the edges by about 1 meV.", "Each mass is that of one parabolic band with as many electrons and the same conductivity or Seebeck coefficient.", "The values without an axis are for grains of all orientations side by side. In so low a symmetry the axes are the conductivity's principal ones, which are found anew at each doping and temperature.", "While one sign of carrier conducts, the coefficient depends on how the relaxation time changes with energy, and not on its length. The second set of values has scattering in proportion to the density of states, which in doped crystals missed measurements by more, nearly always falling short, and sometimes had the wrong sign.", "The highest power factor is sought among the dopings of 10¹⁷ to 10²¹ per cm³ that give the coefficient the carriers' own sign, and leave the Fermi level within 0.5 eV of the gap.", "Doping only moves the Fermi level in the static crystal's bands, which is crude at 10²¹ per cm³. Phonon drag and polarons are left out, and whether the crystal can be so doped or so heated isn't calculated.", "The remaining notes are on the crystal's structure and ground state.", "The gap of a halide in r²SCAN is typically 25 to 35% too narrow, by our tests."], "caution": "Some of these results are doubtful; see the notes after them.", "values": {"net_doping_per_cm3": [1e+18, 1e+19, 1e+20, 1e+21], "seebeck_coefficient_microvolt_per_K": {"300 K": [-418, -226, -76, null], "600 K": [-508, -312, -135, null], "900 K": [-562, -364, -178, null]}, "seebeck_coefficient_with_scattering_by_density_of_states_microvolt_per_K": {"300 K": [-369, -183, -51, null], "600 K": [-460, -266, -98, null], "900 K": [-513, -316, -136, null]}, "seebeck_coefficient_by_axis_microvolt_per_K": {"best conducting": {"300 K": [-418, -226, -76, null], "600 K": [-509, -313, -135, null], "900 K": [-562, -365, -179, null]}, "second": {"300 K": [-419, -227, -76, null], "600 K": [-509, -313, -136, null], "900 K": [-563, -366, -180, null]}, "third": {"300 K": [-418, -226, -75, null], "600 K": [-507, -311, -133, null], "900 K": [-560, -362, -176, null]}}, "conductivity_over_relaxation_time_1e18_per_ohm_m_s": {"300 K": [0.05, 0.5, 4.9, null], "600 K": [0.049, 0.49, 4.8, null], "900 K": [0.048, 0.48, 4.7, null]}, "conductivity_over_relaxation_time_by_axis_1e18_per_ohm_m_s": {"best conducting": {"300 K": [0.052, 0.52, 5.1, null], "600 K": [0.051, 0.51, 5.0, null], "900 K": [0.05, 0.5, 4.9, null]}, "second": {"300 K": [0.051, 0.51, 5.0, null], "600 K": [0.05, 0.5, 4.9, null], "900 K": [0.049, 0.49, 4.8, null]}, "third": {"300 K": [0.047, 0.47, 4.5, null], "600 K": [0.046, 0.46, 4.4, null], "900 K": [0.044, 0.44, 4.3, null]}}, "fermi_level_above_the_conduction_band_bottom_eV": {"300 K": [-0.06, 0.01, 0.13, null], "600 K": [-0.17, -0.05, 0.12, null], "900 K": [-0.31, -0.13, 0.09, null]}, "conductivity_mass_in_electron_masses": {"300 K": [0.56, 0.57, 0.58, null], "600 K": [0.58, 0.58, 0.59, null], "900 K": [0.59, 0.59, 0.6, null]}, "seebeck_mass_in_electron_masses": {"300 K": [0.56, 0.56, 0.56, null], "600 K": [0.56, 0.56, 0.57, null], "900 K": [0.57, 0.57, 0.57, null]}, "highest_power_factor_over_relaxation_time_1e10_W_per_m_K2_s": {"300 K": 3.1, "600 K": 8.7, "900 K": 16}, "doping_at_that_power_factor_per_cm3": {"300 K": 4e+19, "600 K": 1e+20, "900 K": 2e+20}, "seebeck_coefficient_at_that_power_factor_microvolt_per_K": {"300 K": -131, "600 K": -132, "900 K": -135}, "gap_of_these_bands_eV": 5.13}, "structure": {"cell": {"a": 10.235, "b": 3.87, "c": 7.086, "beta": 119.73}, "sites": [["Ca", "2a", 0, 0, 0], ["Zn", "4i", 0.1737, 0, 0.6054], ["F", "4i", 0.0161, 0, 0.693], ["F", "4i", 0.2829, 0, 0.4074], ["F", "4i", 0.3526, 0, 0.8966]], "relaxed_in": "r²SCAN", "starting_structure": "a calculated one from the Alexandria database"}, "ground_state": {"method": "r²SCAN", "program": "dft", "energy_above_hull_meV_per_atom": 37, "magnetic_order": "none"}, "notes_on_the_results": {"notes": ["The bands have a gap of 5.13 eV, against a gap of 5.14 eV without spin–orbit coupling.", "Within 0.3 eV of their bottom, the conduction bands have minima at Γ (one valley).", "A null Seebeck coefficient at one doping is where the Fermi level would lie over 0.5 eV beyond the gap, which wasn't calculated.", "The remaining notes are on the crystal's structure and ground state.", "Another structure of this formula, one from Alexandria in space group P-31m, lies 20 meV per atom below the crystal."]}, "run_times": {"this_property": ["r²SCAN+SOC single point with band energies, 3 runs (9 atoms, 100 k-points): from 12 s (bands at 86 k-points) to 35 s (bands at 222 k-points) on 16 vCPUs (Intel Xeon), summing to 59 s.", "BoltzTraP2, band interpolation and Boltzmann transport (9 atoms, 5 bands, 310 irreducible k-points): 10 s on 4 vCPUs (Intel Xeon).", "BoltzTraP2, band interpolation and search for valleys (9 atoms, 5 bands, 310 irreducible k-points): 4 s on 4 vCPUs (Intel Xeon).", "Together these used 17 vCPU-minutes."]}}